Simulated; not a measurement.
{"formula": "C3H10Cl5Hg2N", "space_group": "P-1", "property": "Bader charges", "method": {"name": "r²SCAN+rVV10, with Bader's analysis of the density", "program": "our DFT code", "known_error": "In our tests on over 100 crystals, our DFT code's and VASP's mean charges of an element differed by 0.01 e in the median, and by about 0.3 e at most, in perchlorates, where our DFT code's match a calculation with all the electrons."}, "notes": ["Sites are numbered by element in the order of the structure's list, and are given only where an element's atoms differ by 0.05 e or more.", "A Bader charge is not an oxidation state: in a salt it's usually smaller, and in an alloy it also counts how the atoms share the space.", "Our own script averages the atoms' charges, and gives any maximum of the density on a bond between two like atoms of a non-metal or metalloid to those atoms.", "The values leave out spin–orbit coupling.", "The remaining notes are on the crystal's structure and ground state.", "In a crystal of molecules, the gap in r²SCAN+rVV10 was typically 35 to 45% narrower than by G₀W₀ in our tests."], "values": {"mean_charges_e": {"N": -1.08, "H": 0.12, "Hg": 0.89, "C": 0.24, "Cl": -0.53}, "charges_of_unlike_sites_e": {"H1": 0.46, "H2": 0.08, "H3": 0.1, "H4": 0.07, "H5": 0.09, "H6": 0.08, "H7": 0.07, "H8": 0.09, "H9": 0.09, "H10": 0.07, "Cl1": -0.54, "Cl2": -0.52, "Cl3": -0.57, "Cl4": -0.5, "Cl5": -0.51}, "mean_basin_volumes_Å3": {"N": 8.7, "H": 5.9, "Hg": 23.1, "C": 9.5, "Cl": 31.3}}, "structure": {"cell": {"a": 6.063, "b": 9.892, "c": 10.626, "alpha": 94.87, "beta": 103.86, "gamma": 97.5}, "sites": [["N", "2i", 0.0671, 0.3495, 0.2172], ["H", "2i", 0.0467, 0.72, 0.7537], ["H", "2i", 0.0741, 0.7178, 0.9827], ["H", "2i", 0.0559, 0.4836, 0.7], ["H", "2i", 0.0808, 0.5528, 0.1728], ["H", "2i", 0.1422, 0.1901, 0.0977], ["H", "2i", 0.2011, 0.5458, 0.8663], ["H", "2i", 0.2218, 0.3593, 0.0604], ["H", "2i", 0.2629, 0.4058, 0.4113], ["H", "2i", 0.3531, 0.2713, 0.3222], ["H", "2i", 0.4107, 0.4444, 0.2888], ["Hg", "2i", 0.1834, 0.8658, 0.4252], ["Hg", "2i", 0.4298, 0.1064, 0.8417], ["C", "2i", 0.0355, 0.522, 0.7948], ["C", "2i", 0.0906, 0.2907, 0.0884], ["C", "2i", 0.2905, 0.3692, 0.3178], ["Cl", "2i", 0.0888, 0.9272, 0.2029], ["Cl", "2i", 0.1735, 0.6662, 0.5326], ["Cl", "2i", 0.3063, 0.1065, 0.5601], ["Cl", "2i", 0.4012, 0.8686, 0.8521], ["Cl", "2i", 0.4976, 0.3468, 0.871]], "relaxed_in": "r²SCAN+rVV10", "starting_structure": "a calculated one from the Materials Project"}, "ground_state": {"method": "r²SCAN+rVV10", "program": "our DFT code", "energy_above_hull_meV_per_atom": 62, "magnetic_order": "none"}, "run_times": {"this_property": ["Our DFT code, r²SCAN+rVV10 single point with Bader charges (42 atoms, 72 k-points): 55 s on 16 vCPUs (Intel Xeon)."]}}